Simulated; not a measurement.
{"formula": "LuCuSi", "space_group": "P6_3/mmc", "property": "electric field gradients and quadrupole couplings", "method": {"name": "r²SCAN", "program": "dft", "known_error": "In our tests on 74 crystals, 83 quadrupole couplings of various elements lay typically 10% from the measured ones, and within 25% four times in five, though small ones can be far off."}, "notes": ["The gradients are for atoms at rest. Vzz is the tensor's principal value of largest size. A coupling is the size of eQVzz/h, for the isotope's tabulated quadrupole moment Q (Stone, IAEA, INDC(NDS)-0833, 2021).", "Spin–orbit coupling is left out, which can move the gradients at and beside Lu. In our tests it moved some heavy elements' by next to nothing, and Bi's in Bi₂Se₃ by over half."], "caution": "Some of these results are doubtful; see the notes after them.", "structure": {"cell": {"a": 4.066, "c": 7.275}, "sites": [["Lu", "2a", 0, 0, 0], ["Cu", "2c", "1/3", "2/3", 0.25], ["Si", "2d", "1/3", "2/3", 0.75]], "relaxed_in": "r²SCAN", "starting_structure": "a measured one from the Crystallography Open Database"}, "values": {"sites": {"Lu": {"Vzz_1e21_V_per_m2": -3.37, "asymmetry": 0.0, "isotope": "175Lu", "quadrupole_coupling_size_MHz": 284, "highest_NQR_line_MHz": 61.0}, "Cu": {"Vzz_1e21_V_per_m2": 6.46, "asymmetry": 0.0, "Vzz_axis": "along c", "isotope": "63Cu", "quadrupole_coupling_size_MHz": 34.4, "highest_NQR_line_MHz": 17.2}, "Si": {"Vzz_1e21_V_per_m2": 0.79, "asymmetry": 0.0}}}, "ground_state": {"method": "r²SCAN", "program": "dft", "energy_above_hull_meV_per_atom": 0, "magnetic_order": "none"}, "notes_on_the_results": {"notes": ["By Löwdin's projections, Cu's d orbitals hold 9.68 electrons, and dxy + dx²−y² − (dxz + dyz)/2 − dz² is −0.07, with z along the axis of Vzz. These counts move charge from anions to cations, so they compare only between sites with like neighbours, and to about 0.03 electron. A positive imbalance makes Vzz more positive, but uneven p orbitals, which aren't counted, often outweigh it.", "At Lu and Si, a coarser mesh of k-points may change the gradient by up to a quarter, or by 0.04 × 10²¹ V/m² where it is small."]}, "run_times": {"this_property": ["r²SCAN single point with electric field gradients, 2 runs (6 atoms): 29 s (2,304 k-points) and 35 s (4,400 k-points) on 4 vCPUs (AMD EPYC).", "r²SCAN single point (6 atoms, 1,008 k-points): 15 s on 4 vCPUs (AMD EPYC).", "Together these used 5.3 vCPU-minutes."]}}